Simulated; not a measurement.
{"formula": "La3Zn2Si3", "space_group": "Cmcm", "property": "optical response and colour of a metal", "method": {"name": "r²SCAN", "program": "dft", "known_error": "In our tests on 21 metals, its reflectance near 633 nm missed the measured one by 4 percentage points in the median, but by 19 to 28 in copper, TiN and AuAl₂, and in an earlier test by 38 in VN."}, "notes": ["The spectrum is that of independent particles, without local fields or spin–orbit coupling. The free electrons' damping isn't calculated, but taken as 0.1 eV. The transitions between bands are smeared by 0.1 eV, and their lifetimes, which would smooth peaks and dips, are left out.", "A reflectance is a flat surface's at normal incidence, and the colour is that of its mirror reflection in daylight. They and ε are means over polarisations. The film is free-standing and has that mean ε, and the sunlight is AM1.5G. The sphere is far smaller than the wavelength, and a value for a range is a mean over photon energy. The dip is the lowest clear local minimum from 390 to 750 nm, and its place is only rough.", "r²SCAN misplaces the f levels of La, so the transitions from or to them are unreliable.", "The lowest plasmon is taken as the first energy at which ε₁ rises through zero with an ε₂ under 2, or under 5 if that zero is sharp. The strongest peak of energy loss can lie far higher. Over 8 eV ε₁ often grazes zero, so the plasmon can be many eV wide, and another zero could have counted. Its energy hasn't been tested against measurement."], "structure": {"cell": {"a": 4.231, "b": 11.308, "c": 15.64}, "sites": [["La", "4c", 0, 0.0457, 0.25], ["La", "8f", 0, 0.3494, 0.0942], ["Zn", "8f", 0, 0.3613, 0.6167], ["Si", "4c", 0, 0.7647, 0.25], ["Si", "8f", 0, 0.0711, 0.0546]], "relaxed_in": "r²SCAN", "starting_structure": "a calculated one from the Alexandria database"}, "values": {"unscreened_plasma_energy_of_free_electrons_eV": 2.41, "least_unscreened_plasma_energy_over_polarisations_eV": 1.91, "polarisation_of_plasmon_and_onset": "along a", "lowest_plasmon_eV": 13.48, "interband_onset_eV": null, "reflectance_percent": {"450 nm": 44, "550 nm": 45, "633 nm": 47, "650 nm": 48}, "permittivity_at_633_nm": {"ε1": 2.6, "ε2": 16}, "dip_in_reflectance": {"wavelength_nm": 460, "reflectance_percent": 43}, "interband_ε2": {"0.5 eV": 55, "0.75 eV": 31, "1 eV": 23, "1.25 eV": 20, "1.5 eV": 19, "2 eV": 16, "3 eV": 13, "5 eV": 9.6}, "colour_CIELAB": {"L*": 74, "a*": 0, "b*": 2, "C*": 2}, "sunlight_absorbed_by_an_opaque_piece_percent": 49, "daylight_through_a_10_nm_film_percent": 29, "width_of_hyperbolic_range_eV": 0.0, "absorption_of_a_small_sphere_in_water_um2_per_um3": {"400 to 700 nm": 16, "700 to 1350 nm": 6.2}, "mean_interband_ε2_from_800_to_2500_nm": 27}, "ground_state": {"method": "r²SCAN", "program": "dft", "energy_above_hull_meV_per_atom": 75, "magnetic_order": "none"}, "notes_on_the_results": {"notes": ["The free electrons' plasma energy is 2.41 eV (2.7 along a, 1.9 along b and 2.6 along c). The plasmon is given for light polarised along a, where the crystal conducts best. That polarisation's ε₁ first rises through zero at 0.94 eV, but with an ε₂ of 18 that is too damped to count as a plasmon. The lowest zero that is sharp, or has little loss, is the plasmon at 13.48 eV.", "For light polarised along a, the ε₂ of the transitions between bands is already over 1 at 0.3 eV, the lowest energy that is looked at, so no onset is given. A clear window, in which it stays under 1 just above the plasmon, is looked for only where the plasmon lies under 5 eV.", "At 633 nm, depending on the polarisation, it reflects 44% along a, 49% along b and 49% along c, a contrast of 5 points.", "The absorption of a small sphere of it in water has no strong, clear peak between 0.5 and 5 eV, but rises to 53 μm² per μm³ by 5 eV. The sphere's plasmon needs ε₁ near −3.5 and a small ε₂.", "From 4.15 eV to 5.02 eV, ε₁ is negative for one polarisation and positive for another, and that is the widest of several such stretches. But to count as hyperbolic it has to be larger in size than ε₂ in both, and no such range is 0.05 eV wide. Within that stretch it comes nearest at 4.53 eV, where ε is −1.3 + 8.3i along a, 1.3 + 8.1i along b and 0.77 + 8.9i along c."]}, "run_times": {"this_property": ["r²SCAN single point with independent-particle optics (16 atoms, 160 k-points, 40-point k-mesh for the optics, 247 bands, k·p interpolation between the k-points): 3.6 min on 4 vCPUs (AMD EPYC)."]}}